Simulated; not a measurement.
{"formula": "ZnSnAsP", "space_group": "I2_12_12_1", "property": "doping limits", "method": {"name": "r²SCAN supercells of the charged native defects, at one k-point, corrected for their size, and set against HSE06's band edges", "program": "VASP 6.6.1, with our DFT code for the band edges and the permittivity, and pydefect 0.10.1 for the correction", "known_error": "Where two crystals' limits differed by 0.75 eV or more, the one with the lower value had reached the higher measured carrier density in 26 of 26 p-type pairs, mostly against three oxides, and 36 of 47 n-type ones, and in wide gaps the limits can be too hopeful by 0.7 eV or more."}, "notes": ["The limits are from vacancies of Zn, Sn, As and P; interstitial Zn, Sn, As and P; the antisites P on Zn, P on Sn, As on Zn, As on Sn, Zn on P, Zn on As, Sn on Zn, Zn on Sn, Sn on P and Sn on As. Net charges are in brackets, with any spin. With its electrons paired, each is taken at its usual charges, or, if it has none, at growing charges of both signs, up to one that is too great for it, and beyond 4 only as far as its ions' full charges lead. Unpaired electrons are tried where one of those states has a level for them. A listed state needn't be the defect's stable one anywhere in the gap, and at a high charge may include carriers that the host traps beside it. The supercell has 48 atoms, and its images lie 10.8 Å apart. There, at one mean-value k-point, away from Γ, VASP relaxed 116 defect structures with PBEsol, and then, with r²SCAN, each defect's best at each charge that it held. A relaxation stops, often at its first step in the second functional, once it is predicted to gain under 4 meV more in the first or 8 meV in the second, and that gain is counted. One that runs out of steps may have up to 50 meV left. The size correction (after Kumagai and Oba) uses a static permittivity of 14.1 to 14.3 by axis.", "A limit is the Fermi level at which the first of these native defects costs nothing, and says nothing of whether a dopant dissolves or is shallow."], "caution": "Some of these results are doubtful; see the notes after them.", "structure": {"cell": {"a": 5.737, "b": 5.766, "c": 11.557}, "sites": [["Zn", "4c", 0, 0.25, 0.1164], ["Sn", "4c", 0, 0.25, 0.6236], ["As", "4a", 0.779, 0, 0.25], ["P", "4b", 0.25, 0.0169, 0]], "relaxed_in": "r²SCAN", "starting_structure": "a calculated one, made by putting other elements into a structure from the Materials Project or the Crystallography Open Database and relaxing it with the learned potential PET-OMat"}, "values": {"host_band_gap_eV": 1.14, "p_type_limit_above_valence_band_eV": -0.11, "n_type_limit_below_conduction_band_eV": -0.06, "growth_for_these_limits": "the best for each doping"}, "ground_state": {"method": "r²SCAN", "program": "our DFT code", "energy_above_hull_meV_per_atom": 5, "magnetic_order": "none"}, "notes_on_the_results": {"notes": ["Aligned by the mean electrostatic potential, HSE06's valence-band top lies 0.22 eV below r²SCAN's, and its conduction-band bottom 0.17 eV above r²SCAN's, whose gap is 0.75 eV with the supercell's settings. These values leave out spin–orbit coupling, which narrows the ground state's gap by 0.06 eV. The chemical potentials are bounded by the crystal's competing phases, calculated in our DFT code with r²SCAN at 0 K. Any lower form of its own formula is ignored. These energies put the crystal 5 meV per atom above its competing phases of other formulas, which is within the functional's error, so it is taken as level with them, which narrows the chemical potentials' range or fixes them.", "p-type limit: −0.11 eV, counted from the valence-band top into the gap, and so inside the band. Only with the Fermi level there would Sn on Zn (2+) cost nothing. By HSE06's edges that is too near the edge to tell whether p-type doping is hindered. This is with chemical potentials, counted from the elements at 0 K, of −0.19 eV for Zn, −0.11 eV for Sn, −0.37 eV for As and −0.40 eV for P, in equilibrium with solid ZnSnAs₂ from the Materials Project, solid ZnSnP₂ from the Materials Project, solid ZnP₂ from the Materials Project and solid Zn₃P₂ from the Materials Project.", "In that growth, with the Fermi level at the valence-band top, the formation energies, in the order in which the donors would pin it, are 0.21 eV for Sn on Zn (2+), 1.18 eV for interstitial Zn (2+), 1.98 eV for P on Zn (3+), 2.06 eV for As on Zn (3+), 2.21 eV for Zn on As (3+), 1.48 eV for Zn on As (2+, spin 1/2), 2.42 eV for Zn on P (3+), 0.92 eV for P on Sn (+), 1.91 eV for Zn on P (2+, spin 1/2), 1.96 eV for As on Zn (2+, spin 1/2), 1.00 eV for As on Sn (+), 3.03 eV for interstitial As (3+), 3.08 eV for interstitial P (3+), 4.33 eV for interstitial Sn (4+), 2.18 eV for P on Zn (2+, spin 1/2), 1.11 eV for Zn on As (+), 1.16 eV for Zn on P (+), 3.78 eV for interstitial Sn (3+, spin 1/2), 2.61 eV for interstitial Sn (2+), 1.31 eV for Sn on Zn (+, spin 1/2), 1.36 eV for the As vacancy (+), 2.82 eV for interstitial P (2+, spin 1/2), 2.84 eV for interstitial As (2+, spin 1/2), 1.49 eV for the P vacancy (+), 1.83 eV for interstitial Zn (+, spin 1/2), 2.18 eV for As on Zn (+), 2.54 eV for interstitial P (+), 2.58 eV for P on Zn (+), 2.76 eV for interstitial As (+) and 3.61 eV for interstitial Sn (+, spin 1/2). Where a defect costs more at a greater charge, by these energies it never takes that charge with the Fermi level in the gap. Sn on Zn (2+) has 2 P at 2.53 Å and 2 As at 2.60 Å, where Zn had 2 P at 2.38 Å and 2 As at 2.46 Å.", "n-type limit: −0.06 eV, counted from the conduction-band bottom into the gap, and so inside the band. Only with the Fermi level there would Zn on Sn (2−) cost nothing. By HSE06's edges that is too near the edge to tell whether n-type doping is hindered. This is with chemical potentials, counted from the elements at 0 K, of −0.84 eV for Zn, −0.11 eV for Sn, −0.05 eV for As and −0.08 eV for P, in equilibrium with solid ZnSnAs₂ from the Materials Project, solid ZnSnP₂ from the Materials Project, solid ZnP₂ from the Materials Project and solid SnAs (structure by analogy). The limit depends on how stable solid SnAs really is, for which only a predicted structure was used.", "In that growth, with the Fermi level at the conduction-band bottom, the formation energies, in the order in which the acceptors would pin it, are 0.13 eV for Zn on Sn (2−), 0.52 eV for the Zn vacancy (2−), 2.68 eV for the Sn vacancy (4−), 2.35 eV for the P vacancy (3−), 2.44 eV for the Sn vacancy (3−, spin 1/2), 2.47 eV for the As vacancy (3−), 2.03 eV for the P vacancy (2−, spin 1/2), 1.06 eV for Sn on P (−), 1.10 eV for Sn on As (−), 3.35 eV for Zn on As (3−), 1.18 eV for the As vacancy (−), 1.31 eV for the P vacancy (−), 2.79 eV for Zn on As (2−, spin 1/2), 5.13 eV for interstitial P (3−), 5.71 eV for interstitial As (3−), 4.54 eV for interstitial P (2−, spin 1/2), 2.43 eV for Zn on P (−), 2.45 eV for interstitial P (−), 5.00 eV for interstitial As (2−, spin 1/2), 2.52 eV for Zn on As (−) and 2.79 eV for interstitial As (−). Where a defect costs more at a greater charge, by these energies it never takes that charge with the Fermi level in the gap. Zn on Sn (2−) has 2 P at 2.39 Å and 2 As at 2.47 Å, where Sn had 2 P at 2.54 Å and 2 As at 2.60 Å.", "The P vacancy (3+), the P vacancy (2+), the As vacancy (3+), the As vacancy (2+), Zn on P (5+), Zn on P (4+), Zn on As (5+) and Zn on As (4+) are left out, since each doesn't hold that charge here, and takes electrons from the valence band or from distant atoms. The As vacancy (2−), Zn on P (3−) and Zn on P (2−) are left out, since each doesn't hold that charge here, and gives electrons to the conduction band or to distant atoms. Whether a defect holds a charge was tested only in PBEsol or r²SCAN, so a state that is left out might be held with the Fermi level between r²SCAN's band edge and HSE06's. Both limits lie beyond r²SCAN's own band edges, so such a state could pin the Fermi level sooner. A hole or an electron in a wide orbital that is made of a band's own states is taken to move with that band's edge from r²SCAN to HSE06. The formation energies above include that change, which is 0.44 eV for the P vacancy (+), 0.44 eV for the As vacancy (+), 0.44 eV for interstitial Sn (4+), 0.22 eV for interstitial Sn (3+, spin 1/2), 0.44 eV for Zn on P (3+), 0.22 eV for Zn on P (2+, spin 1/2), 0.44 eV for Zn on As (3+) and 0.22 eV for Zn on As (2+, spin 1/2).", "The remaining notes are on the crystal's structure and ground state.", "At its size, the gap in r²SCAN is typically 20 to 40% too narrow, by our tests, and can be under half the real one."]}, "run_times": {"this_property": ["Our DFT code, r²SCAN single point (8 atoms, 48 k-points): 7 s on 4 vCPUs (AMD EPYC).", "Our DFT code, HSE06 single point with band energies (8 atoms, 75 k-points, bands at 1 k-point): 56 s on 16 vCPUs (AMD EPYC).", "Our DFT code, r²SCAN single point with band energies (8 atoms, 5×5×5 k-mesh, bands at 4 k-points): 12 s on 4 vCPUs (AMD EPYC).", "Our DFT code, r²SCAN DFPT Γ-point phonons, permittivity and Born charges with their ground state (8 atoms, 200 k-points, further k-points of its own for the field's response): 6.9 min on 16 vCPUs (AMD EPYC).", "pydefect, finite-size charge corrections, 169 runs: 2 to 15 s each on 4 vCPUs, summing to 8.8 min.", "Its runs, timed or not, include those on the perfect crystal, and any on an element, but not those behind its hull of competing phases."]}}